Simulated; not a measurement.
{"formula": "YIn3S6", "space_group": "P2_1/m", "property": "refractive index and optical absorption", "method": {"name": "r²SCAN by independent particles, moved to HSE06's gap, without excitons, local fields, phonons or spin–orbit coupling", "program": "dft", "known_error": "In our tests on 54 crystals with direct gaps over 1.2 eV, it missed the refractive index measured below the gap by 3% on average, while Abbe numbers were about a quarter too high, and absorption near the edge was often only half the measured."}, "notes": ["The onsets share the error of HSE06's gap. In our tests on 150 semiconductors to which it gave 1 to 4 eV, HSE06 missed the measured gap by 0.3 eV on average, and was up to about 1 eV too narrow in ionic ones.", "The remaining notes are on the crystal's structure and ground state.", "The gap in r²SCAN is typically 20 to 30% too narrow, by our tests."], "values": {"refractive_index_at_long_wavelengths": 2.71, "electronic_permittivity": 7.35, "refractive_index_at_589_nm": 2.99, "refractive_index_at_589_nm_by_polarisation": {"at 48° from c": 2.9, "along b": 2.98, "at 26° from a": 3.09}, "birefringence_at_long_wavelengths": 0.082, "birefringence_at_589_nm": 0.187, "abbe_number": null, "onset_of_direct_absorption_at_1_per_μm_eV": 2.3, "onset_above_band_gap_eV": 0.32, "onset_of_direct_absorption_at_10_per_μm_eV": 3.0, "direct_absorption_at_589_nm_per_μm": 0, "efficiency_of_an_ideal_solar_cell_0.5_μm_thick_by_direct_absorption_percent": 14.4}, "structure": {"cell": {"a": 10.85, "b": 3.852, "c": 11.221, "beta": 111.95}, "sites": [["Y", "2e", 0.2019, 0.25, 0.051], ["In", "2e", 0.334, 0.25, 0.4387], ["In", "2e", 0.5962, 0.25, 0.1692], ["In", "2e", 0.9824, 0.25, 0.7048], ["S", "2e", 0.1049, 0.25, 0.4515], ["S", "2e", 0.2396, 0.25, 0.7976], ["S", "2e", 0.5616, 0.25, 0.3961], ["S", "2e", 0.5895, 0.25, 0.9283], ["S", "2e", 0.7606, 0.25, 0.7449], ["S", "2e", 0.9631, 0.25, 0.101]], "relaxed_in": "r²SCAN", "starting_structure": "a calculated one from the Alexandria database"}, "ground_state": {"method": "r²SCAN", "program": "dft", "energy_above_hull_meV_per_atom": 34, "magnetic_order": "none"}, "notes_on_the_results": {"notes": ["Every transition is moved up by 0.43 eV, which makes the least direct gap 2.18 eV, as in HSE06. The band gap in HSE06 is 1.98 eV, and without phonons nothing is absorbed between the two.", "The transition across r²SCAN's least direct gap, at Γ, is allowed: its Kane energy 2|p|²/m is 1.93 eV, as a mean over polarisations.", "Some polarisation reaches 1 per μm at 2.20 eV, and at 2.63 eV all of them do, a spread of 0.43 eV. The first polarisation lies at 31° from c and the last at 54° from a, 89° apart.", "Up to 9 eV, the mean ε₂, smoothed, has a peak of 12 at 5.9 eV.", "The mean index rises by 0.3062 from 656 to 486 nm, for an Abbe number of 6.5, which doesn't count, since the crystal absorbs at or near those wavelengths.", "Sunlight (AM1.5G) offers 15.1 mA/cm² above the band gap of 1.98 eV, of which a film 500 nm thick on a mirror, with no reflection at its front, absorbs 9.4 by direct transitions. With only the radiative loss of a perfect absorber with that gap, a film's efficiency would be 14.4%."]}, "run_times": {"this_property": ["HSE06 single point with band energies (20 atoms, 30 k-points, bands at 8 k-points): 50 s on 16 vCPUs (AMD EPYC).", "r²SCAN single point with independent-particle optics, 2 runs (20 atoms, 48 k-points): 30 s (1 k-point for the optics, 43 empty bands) and 28 min (92 empty bands) on 4 vCPUs (AMD EPYC).", "Together these used 2.1 vCPU-hours."]}}